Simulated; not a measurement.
{"subject": "A step of wet etching: the Si–H bond of Si(GeH₃)₃–H, attacked in water by F⁻ with NH₄⁺, with 3 further water molecules", "context": "The cluster is a free molecule that stands for one site of SiGe, with no lattice to hold it. The etchant is met in ammonium fluoride. Clusters and etchants are crossed systematically, so this needn't be a workable etch, and one step's rate isn't a film's etch rate.", "cluster_smiles": "[GeH3][Si:1]([GeH3])([GeH3])[H:2]", "etchant_smiles": "[F-:3].[NH4+]", "numbered_atoms": "1 is the centre, 2 leaves it, and 3 or an atom like it attacks. Protons on N, O, S and halogens are free to move, so the names are of the starting forms.", "total_charge": 0, "method": {"search": "A learned potential (OrbMol-v2), with a correction for the solvent that we fitted to DFT, searched at random for the complexes, intermediates and saddles, with protons passing directly or by way of the other molecules. It kept only paths on which the named etchant breaks the named bond, though a water may bind the centre too, and which leave the cluster's other bonds whole. So an attack by another of the molecules, on another bond or on a capping group may be faster. Most of that search ran on a quicker network that we taught to copy the potential, which then refined the lowest. All structures are closed shells, so no path by way of radicals, or of the solid's own electrons and holes, was searched.", "structures_and_vibrations": "B3LYP-D4 in PySCF, in a C-PCM continuum of water with SMD's radii (but at least 2 Å for metals), then converged the lowest candidates, followed each saddle downhill to both its ends by relaxations in short steps, and gave the vibrations, by differences of its forces. Its basis is def2-SVP on H to F, and def2-TZVP on heavier atoms without the main groups' f functions, with diffuse functions on N, chalcogens and halogens. Every structure, vibration and energy here is from DFT or beyond. ", "energies": "Final energies are single points by PySCF, in the def2-TZVPD basis with density fitting, in SMD's continuum of water at 25 °C, with SMD18's radii for Br and I and at least 2 Å for each metal. Elements past Kr have def2's scalar-relativistic core potentials, and there is no other relativity, no spin–orbit coupling and no counterpoise correction. The second continuum is C-PCM, with 1.2 times the van der Waals radii (1.32 Å for H, and at least 2.4 Å for metals) and no surface tensions. The values in a vacuum are on the same structures. There most ions with two or more negative charges don't bind their last electrons, which only the basis holds in. CCSD(T) is a composite estimate of its basis limit in a vacuum, with ωB97M-V's solvation energy added: Hartree–Fock in quadruple zeta, MP2's correlation extrapolated from triple and quadruple zeta (both by PySCF), and Psi4's DLPNO-CCSD(T) less its local MP2 in triple zeta, with its normal cut-offs, but for a tight one on pairs and looser ones on triples. The bases are jun-cc-pV(n+d)Z for H, B to F and Al to Cl, cc-pwCVnZ for the d block, and aug-cc-pwCVnZ less its highest diffuse shell for the heavier p block, with core potentials from Cu on. The d block's outer cores and the heavier p block's d shells are correlated, and other cores are frozen. On 14 small reactions of ours, the local approximation was 0.014 eV (0.6% of their mean size) from canonical CCSD(T) on average, and at most 0.04 eV (3%), and bound every complex a little too weakly.", "charges_and_bond_orders": "Charges, Wiberg's bond orders (both in intrinsic atomic orbitals) and frontier levels are ωB97M-V's in SMD. Atoms are numbered by their lines in that point's own structure, and angles are in degrees.", "free_energies": "A free energy adds to each method's energy the zero-point and thermal terms of a rigid rotor and harmonic oscillator, with Grimme's free-rotor entropy for soft modes, at 1 mol/L. Each state is the lowest arrangement that was found for it, with no symmetry number or entropy of conformers, so values are for one bond. Changes of conformer and of hydrogen bonds, the moves of protons away from an intermediate's centre or within the reactants' and products' complexes, and a metal's uptake of water are all taken to be fast.", "barriers_and_rates": "The barrier is the largest rise in free energy along the path, from the separate reactants, their complex, or any intermediate that is reached before that rise's top. B3LYP-D4, with estimated thermal terms, judges which minima off the path are so reached. But where such a minimum seemed deep enough to raise the barrier, and its way in lay within about 30 kJ/mol of that top, ωB97M-V at 25 °C settles it for all methods. Every method's barrier is along the path that is lowest by ωB97M-V, which needn't be its own lowest. Rates are Eyring's, with no tunnelling or recrossing. The continuum is that of pure water at 25 °C at every temperature, which is a rough stand-in for a hot or concentrated bath, and its own entropy is counted in the energy. Bringing molecules together costs a gas's entropy here, so a barrier from the separate reactants probably grows too fast with temperature, by roughly 15 kJ/mol in 100 K, and these rates give no reliable activation energy."}, "known_errors": "These calculations missed their check against measurements, in every method. On 31 measured rates of molecules in water, ωB97M-V's barriers are 13 kJ/mol (17%) off on average, which is over a hundredfold in rate. It orders 49 of 53 clearly different pairs of molecules' rates rightly, but its differences are about as far off as the measured ones are large. Against 19 etch rates of Si, Ge and their compounds, each taken as one site's barrier, it's 27 kJ/mol (30%) off, and orders only 16 of 21 clear pairs rightly, so it doesn't predict selectivities. Its 22 activation energies are 30 kJ/mol (51%) too low on average. No molecule tested an oxidation, fluoride's attack on Si, or any bond of Si or Ge but Si–O, and nothing tested HfO₂, ZrO₂, a low-k film or any III–V compound but AlN. For Si–Si and Si–H bonds, ωB97M-V's barriers are 4 kJ/mol (5%) off on average against five etch rates of silicon, in baths with no oxidant. In our own tests, three new searches in place of the one, with an earlier and less thorough way of following them up, moved 102 barriers by 4 kJ/mol (6%) on average, 13 of them by over 10, and by at most 26. Converging and vibrating the structures again in a triple-zeta basis on every atom moved 21 smaller cases' barriers by 1.2 kJ/mol (1.4%) on average, and by at most 4. The forces leave out the grid's response. Adding it, on a finer grid, moved 34 structures' free energies by 0.3 kJ/mol on average (0.4% of a typical barrier), and by at most 3.", "separate_reactants": {"about": "The zero of every level is the cluster alone at 1 mol/L, and the etchant together with its waters at 1 mol/L, each in the continuum. That leaves out the coming together of F⁻ and NH₄⁺ from a dilute bath, whose free energy is −6 kJ/mol by ωB97M-V at 1 mol/L, from three waters round each. The etchant's waters are arranged as in a further search, for forms with fewer hydrogen bonds, whose softer vibrations lower the free energy. ", "cluster": {"centre": "Si2", "centre's_charge": 0.14, "centre's_neighbours": [{"atoms": "Si2–H8", "group": "H, which leaves", "length_ang": 1.49, "bond_order": 0.96, "charge": -0.1}, {"atoms": "Si2–Ge1", "group": "GeH₃", "length_ang": 2.39, "bond_order": 0.99, "charge": 0.24, "angle_from_the_leaving_atom": 109}, {"atoms": "Si2–Ge3", "group": "GeH₃", "length_ang": 2.391, "bond_order": 0.99, "charge": 0.24, "angle_from_the_leaving_atom": 109}, {"atoms": "Si2–Ge4", "group": "GeH₃", "length_ang": 2.39, "bond_order": 0.99, "charge": 0.24, "angle_from_the_leaving_atom": 109}], "highest_filled_eV": -9.488, "lowest_empty_eV": 1.269}, "etchant_with_its_waters": {"molecules": "F⁻ + NH₄⁺ + 3 H₂O", "highest_filled_eV": -11.274, "imaginary_modes_counted_as_real_per_cm": ["50i", "33i", "23i", "15i"]}}, "mechanism": "associative: the centre takes a new group, and the bond breaks afterwards", "lowest_path_found": [{"point": "the reactants' complex", "molecules": "Ge₃SiH₁₀ + F⁻ + NH₄⁺ + 3 H₂O", "free_energy_at_25_C_kJ_per_mol": {"ωB97M-V": 37.6, "PBE0-D3(BJ)": 32.6, "r²SCAN-D4": 36.6, "LC-ωPBE-D3(BJ)": 36.0, "ωB97M-V in C-PCM": 50.1}, "energy_without_thermal_terms_by_ωB97M-V_kJ_per_mol": -32.5, "centre": "Si2", "centre's_charge": 0.13, "centre's_neighbours": [{"atoms": "Si2–H5", "group": "H, which leaves", "length_ang": 1.49, "bond_order": 0.96, "charge": -0.1}, {"atoms": "Si2–Ge1", "group": "GeH₃", "length_ang": 2.391, "bond_order": 0.99, "charge": 0.24, "angle_from_the_leaving_atom": 109}, {"atoms": "Si2–Ge3", "group": "GeH₃", "length_ang": 2.393, "bond_order": 0.99, "charge": 0.24, "angle_from_the_leaving_atom": 108}, {"atoms": "Si2–Ge4", "group": "GeH₃", "length_ang": 2.391, "bond_order": 0.99, "charge": 0.25, "angle_from_the_leaving_atom": 109}], "imaginary_modes_counted_as_real_per_cm": ["4i"]}, {"point": "saddle 1", "what": "Between the two ends of its descents, Si2–F6 forms.", "unstable_mode_per_cm": "80i", "that_mode_mostly_changes": ["Si2–F6"], "free_energy_at_25_C_kJ_per_mol": {"ωB97M-V": 85.3, "PBE0-D3(BJ)": 89.5, "r²SCAN-D4": 87.4, "LC-ωPBE-D3(BJ)": 91.4, "ωB97M-V in C-PCM": 81.4}, "energy_without_thermal_terms_by_ωB97M-V_kJ_per_mol": 7.7, "centre": "Si2", "centre's_charge": 0.26, "centre's_neighbours": [{"atoms": "Si2–H5", "group": "H, which leaves", "length_ang": 1.539, "bond_order": 0.82, "charge": -0.23}, {"atoms": "Si2–Ge1", "group": "GeH₃", "length_ang": 2.383, "bond_order": 0.98, "charge": 0.25, "angle_from_the_leaving_atom": 100}, {"atoms": "Si2–Ge3", "group": "GeH₃", "length_ang": 2.387, "bond_order": 0.98, "charge": 0.23, "angle_from_the_leaving_atom": 95}, {"atoms": "Si2–Ge4", "group": "GeH₃", "length_ang": 2.385, "bond_order": 0.98, "charge": 0.23, "angle_from_the_leaving_atom": 99}, {"atoms": "Si2–F6", "group": "F", "length_ang": 2.23, "bond_order": 0.14, "charge": -0.72, "hydrogen_bonds_accepted": 1, "angle_from_the_leaving_atom": 178}]}, {"point": "intermediate 1", "what": "an adduct", "molecules": "Ge₃SiH₁₀F⁻ + NH₄⁺ + 3 H₂O", "free_energy_at_25_C_kJ_per_mol": {"ωB97M-V": 66.9, "PBE0-D3(BJ)": 69.7, "r²SCAN-D4": 68.0, "LC-ωPBE-D3(BJ)": 80.5, "ωB97M-V in C-PCM": 58.8}, "energy_without_thermal_terms_by_ωB97M-V_kJ_per_mol": -8.4, "centre": "Si2", "centre's_charge": 0.5, "centre's_neighbours": [{"atoms": "Si2–H5", "group": "H, which leaves", "length_ang": 1.49, "bond_order": 0.9, "charge": -0.15}, {"atoms": "Si2–Ge1", "group": "GeH₃", "length_ang": 2.395, "bond_order": 0.95, "charge": 0.18, "angle_from_the_leaving_atom": 121}, {"atoms": "Si2–Ge3", "group": "GeH₃", "length_ang": 2.395, "bond_order": 0.95, "charge": 0.18, "angle_from_the_leaving_atom": 120}, {"atoms": "Si2–Ge4", "group": "GeH₃", "length_ang": 2.559, "bond_order": 0.74, "charge": -0.01, "angle_from_the_leaving_atom": 88}, {"atoms": "Si2–F6", "group": "F", "length_ang": 1.858, "bond_order": 0.3, "charge": -0.67, "hydrogen_bonds_accepted": 1, "angle_from_the_leaving_atom": 88}]}, {"point": "saddle 2", "what": "Between the two ends of its descents, Si2–H5 breaks and H21 moves from N7 to H5.", "unstable_mode_per_cm": "460i", "that_mode_mostly_changes": ["N7–H21", "H5–H21", "Si2–H5"], "free_energy_at_25_C_kJ_per_mol": {"ωB97M-V": 117.2, "PBE0-D3(BJ)": 111.0, "r²SCAN-D4": 103.2, "LC-ωPBE-D3(BJ)": 123.3, "ωB97M-V in C-PCM": 113.2}, "energy_without_thermal_terms_by_ωB97M-V_kJ_per_mol": 62.3, "centre": "Si2", "centre's_charge": 0.52, "centre's_neighbours": [{"atoms": "Si2–H5", "group": "H₂, which leaves", "length_ang": 1.929, "bond_order": 0.26, "charge": -0.23}, {"atoms": "Si2–Ge1", "group": "GeH₃", "length_ang": 2.39, "bond_order": 0.96, "charge": 0.23, "angle_from_the_leaving_atom": 83}, {"atoms": "Si2–Ge3", "group": "GeH₃", "length_ang": 2.39, "bond_order": 0.96, "charge": 0.24, "angle_from_the_leaving_atom": 78}, {"atoms": "Si2–Ge4", "group": "GeH₃", "length_ang": 2.392, "bond_order": 0.96, "charge": 0.23, "angle_from_the_leaving_atom": 82}, {"atoms": "Si2–F6", "group": "F", "length_ang": 1.747, "bond_order": 0.43, "charge": -0.6, "hydrogen_bonds_accepted": 2, "angle_from_the_leaving_atom": 177}], "other_changing_bonds": [{"atoms": "H5–H21", "length_ang": 0.959, "bond_order": 0.51}, {"atoms": "N7–H21", "length_ang": 1.424, "bond_order": 0.34}]}, {"point": "the products' complex", "molecules": "Ge₃SiH₁₀OF⁻ + NH₄⁺ + H₂ + 2 H₂O", "free_energy_at_25_C_kJ_per_mol": {"ωB97M-V": 10.2, "PBE0-D3(BJ)": 23.1, "r²SCAN-D4": 12.7, "LC-ωPBE-D3(BJ)": 21.2, "ωB97M-V in C-PCM": -3.3}, "energy_without_thermal_terms_by_ωB97M-V_kJ_per_mol": -42.1, "centre": "Si2", "centre's_charge": 0.75, "centre's_neighbours": [{"atoms": "Si2–H5", "group": "H₂, which leaves", "length_ang": 4.538, "bond_order": 0, "charge": 0.0}, {"atoms": "Si2–Ge1", "group": "GeH₃", "length_ang": 2.402, "bond_order": 0.93, "charge": 0.18}, {"atoms": "Si2–Ge3", "group": "GeH₃", "length_ang": 2.404, "bond_order": 0.93, "charge": 0.18}, {"atoms": "Si2–Ge4", "group": "GeH₃", "length_ang": 2.402, "bond_order": 0.93, "charge": 0.18}, {"atoms": "Si2–F6", "group": "F", "length_ang": 1.794, "bond_order": 0.4, "charge": -0.69, "hydrogen_bonds_accepted": 0}, {"atoms": "Si2–O9", "group": "OH", "length_ang": 1.882, "bond_order": 0.45, "charge": -0.86, "hydrogen_bonds_accepted": 2}]}], "barrier": {"at_25_C_kJ_per_mol": {"ωB97M-V": 117.2, "PBE0-D3(BJ)": 111.0, "r²SCAN-D4": 103.2, "LC-ωPBE-D3(BJ)": 123.3, "ωB97M-V in C-PCM": 113.2}, "range_over_the_methods_kJ_per_mol": 20.1, "that_range_as_percent_of_ωB97M-V's_barrier": 17, "by_ωB97M-V_it_runs": "from the separate reactants to saddle 2", "its_parts_by_ωB97M-V_kJ_per_mol": {"energy_in_a_vacuum": -7.6, "the_continuum": 69.8, "zero_point_energy": -3.1, "thermal_enthalpy": -0.4, "minus_T_times_entropy": 58.4}, "the_same_rise_by_the_structures'_B3LYP-D4_kJ_per_mol": 126.8}, "rates": [{"celsius": 25, "barrier_by_ωB97M-V_kJ_per_mol": 117.2, "log10_of_the_rate_per_second_with_1_mol_per_L_of_etchant_with_its_parts_together": {"ωB97M-V": -7.7, "PBE0-D3(BJ)": -6.7, "r²SCAN-D4": -5.3, "LC-ωPBE-D3(BJ)": -8.8, "ωB97M-V in C-PCM": -7.0}}, {"celsius": 80, "barrier_by_ωB97M-V_kJ_per_mol": 127.7, "log10_of_the_rate_per_second_with_1_mol_per_L_of_etchant_with_its_parts_together": {"ωB97M-V": -6.0, "PBE0-D3(BJ)": -5.1, "r²SCAN-D4": -4.0, "LC-ωPBE-D3(BJ)": -6.9, "ωB97M-V in C-PCM": -5.4}}], "net_reaction": {"about": "That bond's reaction with the neutral reagent, between separate molecules in the continuum with no explicit water, each at 1 mol/L but for water, which is pure. Against eight measured equilibria, ωB97M-V's net reactions are 28 kJ/mol (109%) too favourable for the four in which HF replaces a borate's OH, and 6 (47%) off on average for the rest. Against the NBS tables (Wagman et al., J. Phys. Chem. Ref. Data 11, Suppl. 2, 1982), ωB97M-V in SMD hydrates a lone HF 14 kJ/mol (43%) too weakly, and a water 4 kJ/mol (16%) too strongly, which by itself makes the side with HF too high.", "smiles": "F + [GeH3][SiH]([GeH3])[GeH3] >> F[Si]([GeH3])([GeH3])[GeH3] + [H][H]", "free_energy_at_25_C_kJ_per_mol": {"ωB97M-V": -71.2, "PBE0-D3(BJ)": -61.1, "r²SCAN-D4": -76.3, "LC-ωPBE-D3(BJ)": -65.2, "CCSD(T)": -68.4, "ωB97M-V in C-PCM": -73.5}, "energy_without_thermal_terms_by_ωB97M-V_kJ_per_mol": -66.2}, "other_saddles_or_held_points": {"about": "These are the structures' own B3LYP-D4 energies, with no thermal terms, above the reactants' complex. None is on the paths above.", "list": [{"between": ["the reactants' complex", "an adduct"], "is_a_saddle": true, "energy_kJ_per_mol": 84.5, "changing_bonds_ang": ["Si–O 2.09", "F–H 1.18", "O–H 1.17", "O–H 1.09", "O–H 1.37"]}, {"between": ["intermediate 1", "an intermediate with the bond broken and a new group on the centre"], "is_a_saddle": false, "energy_kJ_per_mol": 122.0, "changing_bonds_ang": ["Si–H 3.42"]}]}, "starts_in_the_search": 10230, "series": ["Si–H, with H or GeH₃ on the centre, in which what changes is the number of GeH₃ groups on the centre", "Si–H, with OH or GeH₃ on the centre, in which what changes is the number of GeH₃ groups on the centre", "Si–H, with F or GeH₃ on the centre, in which what changes is the number of GeH₃ groups on the centre", "Si–H, with SiH₃ or GeH₃ on the centre, in which what changes is the number of GeH₃ groups on the centre", "M–H with three M′H₃ groups, in which what changes is the elements M and M′", "Si(GeH₃)₃–H with each etchant"], "structures_ang": {"the separate cluster": ["Ge -1.909 -0.690 0.993", "Si -0.333 0.466 -0.381", "Ge 1.278 1.575 0.994", "Ge 0.770 -1.084 -1.828", "H -2.629 0.277 1.957", "H -1.181 -1.755 1.840", "H -2.979 -1.405 0.141", "H -1.051 1.481 -1.202", "H 0.602 2.580 1.951", "H 2.040 0.540 1.848", "H 2.310 2.343 0.141", "H 1.814 -0.373 -2.716", "H 1.503 -2.151 -0.988", "H -0.236 -1.806 -2.750"], "the reactants' complex": ["Ge 0.302 -1.820 1.035", "Si -0.239 -0.062 2.563", "Ge -2.315 0.989 2.007", "Ge 1.523 1.554 2.528", "H -0.352 -0.636 3.933", "F 1.259 0.050 -3.094", "N -0.206 1.428 -1.425", "O 3.327 -0.476 -1.583", "O -2.267 -0.545 -1.392", "O -0.488 -1.870 -3.014", "H 1.427 -2.707 1.611", "H -0.920 -2.718 0.747", "H 0.791 -1.232 -0.299", "H -2.853 1.789 3.214", "H -2.139 1.969 0.831", "H -3.381 -0.055 1.610", "H 2.876 0.919 2.914", "H 1.664 2.140 1.106", "H 1.244 2.723 3.497", "H -0.530 2.325 -1.798", "H 0.293 1.597 -0.545", "H 0.436 0.939 -2.122", "H -1.024 0.804 -1.254", "H 2.540 -0.288 -2.162", "H 2.947 -0.881 -0.790", "H -1.677 -1.123 -1.939", "H -2.385 -1.019 -0.555", "H 0.226 -1.172 -3.063", "H -0.077 -2.620 -2.561"], "saddle 1": ["Ge -0.917 -2.029 3.092", "Si -0.596 -0.633 1.188", "Ge -0.879 -1.703 -0.926", "Ge 0.805 1.274 1.490", "H -1.957 0.085 1.162", "F 1.390 -1.642 1.292", "N -2.281 1.961 -0.921", "O 0.243 2.328 -1.965", "O 1.770 0.172 -2.617", "O 2.994 -1.256 -0.655", "H -2.336 -1.910 3.708", "H -0.707 -3.522 2.750", "H 0.085 -1.682 4.219", "H -1.284 -0.695 -2.029", "H -2.059 -2.704 -0.817", "H 0.334 -2.499 -1.451", "H 1.424 1.251 2.909", "H 0.023 2.609 1.374", "H 1.981 1.358 0.496", "H -2.905 1.581 -1.642", "H -2.272 1.316 -0.113", "H -1.303 2.065 -1.311", "H -2.635 2.875 -0.618", "H 0.794 1.525 -2.157", "H 0.765 2.842 -1.330", "H 1.212 -0.474 -3.074", "H 2.199 -0.341 -1.881", "H 3.738 -0.751 -0.297", "H 2.373 -1.401 0.126"], "intermediate 1": ["Ge 2.742 -0.162 -1.036", "Si 0.723 -1.268 -1.697", "Ge -1.058 -1.472 -0.109", "Ge 1.683 -3.515 -0.939", "H 0.582 -1.835 -3.067", "F 0.011 0.315 -2.363", "N -1.961 1.232 2.533", "O 0.698 1.516 1.706", "O -2.807 2.660 0.258", "O -0.257 2.372 -0.737", "H 2.963 -0.342 0.487", "H 3.981 -0.791 -1.722", "H 2.804 1.361 -1.316", "H -0.491 -1.574 1.328", "H -2.091 -0.318 -0.101", "H -1.860 -2.778 -0.341", "H 2.120 -3.697 0.557", "H 0.731 -4.745 -1.148", "H 2.971 -3.976 -1.708", "H 0.457 1.819 0.797", "H -2.424 1.737 1.739", "H -2.169 1.700 3.421", "H -2.295 0.264 2.572", "H -0.928 1.244 2.348", "H 1.211 0.704 1.572", "H -1.931 2.583 -0.192", "H -3.427 2.187 -0.317", "H 0.174 3.142 -1.137", "H -0.152 1.635 -1.390"], "saddle 2": ["Ge -1.460 -1.844 1.388", "Si -0.305 -0.681 -0.352", "Ge -0.382 -1.587 -2.562", "Ge -0.096 1.693 -0.152", "H -2.094 -0.221 -0.906", "F 1.326 -1.141 0.070", "N -3.924 0.873 0.159", "O 3.500 -0.069 -1.479", "O 2.694 -0.109 2.274", "O 4.324 1.493 0.717", "H -2.267 -0.860 2.264", "H -2.459 -2.861 0.795", "H -0.488 -2.611 2.313", "H -0.682 -0.474 -3.590", "H -1.503 -2.644 -2.677", "H 0.950 -2.261 -2.967", "H -0.452 2.380 -1.489", "H 1.333 2.129 0.241", "H -1.067 2.238 0.919", "H -3.590 1.398 0.972", "H -2.828 0.220 -0.472", "H -4.617 0.190 0.476", "H -4.380 1.524 -0.485", "H 2.753 -0.527 -1.054", "H 3.838 0.521 -0.769", "H 2.163 -0.510 1.558", "H 2.051 0.373 2.816", "H 3.745 0.998 1.345", "H 3.917 2.370 0.647"], "the products' complex": ["Ge -1.140 1.080 -2.870", "Si -0.421 1.560 -0.629", "Ge -1.886 1.070 1.213", "Ge 1.776 2.427 -0.196", "H 2.492 -1.465 -2.348", "F -1.112 3.213 -0.734", "N 1.409 -1.021 1.855", "O -0.429 -3.160 2.167", "O 0.256 -0.189 -0.480", "O -1.422 -2.289 -0.234", "H -1.551 2.314 -3.713", "H -2.366 0.128 -2.873", "H -0.044 0.336 -3.679", "H -2.410 2.343 1.924", "H -3.147 0.293 0.751", "H -1.241 0.190 2.313", "H 2.834 1.794 -1.138", "H 2.246 2.063 1.238", "H 1.934 3.964 -0.326", "H 1.363 -0.298 2.580", "H 0.817 -1.836 2.129", "H 1.022 -0.639 0.944", "H 2.383 -1.314 1.734", "H -0.881 -2.890 1.327", "H -1.085 -3.015 2.866", "H 2.847 -0.831 -2.120", "H 0.894 -0.419 -1.174", "H -2.311 -1.910 -0.155", "H -0.827 -1.501 -0.370"]}, "run_times": ["search by a learned potential (OrbMol-v2) plus a model of solvation (29 atoms): 667 s on 32 vCPUs (AMD EPYC).", "convergence of saddles, with the descents to their ends, by B3LYP-D4 in C-PCM water, in PySCF, 12 runs (29 atoms): 110 to 2,882 s each on 16 vCPUs (AMD EPYC, Intel Xeon).", "relaxation of the lowest candidates by B3LYP-D4 in C-PCM water, in PySCF, 3 runs (29 atoms): 583 to 1,482 s each on 16 vCPUs (AMD EPYC).", "vibrations by B3LYP-D4 in C-PCM water, in PySCF, 5 runs (29 atoms): 707 to 1,003 s each on 32 vCPUs (AMD EPYC, Intel Xeon).", "def2-TZVPD single points in PySCF, in four functionals in SMD water, and in ωB97M-V also in C-PCM and a vacuum, 6 runs (29 atoms): 498 to 755 s each on 8 vCPUs (AMD EPYC, Intel Xeon).", "search by a learned potential (OrbMol-v2) plus a model of solvation, 3 runs (14 to 15 atoms): 29 to 397 s each on 16 vCPUs (AMD EPYC, Intel Xeon).", "relaxation of the lowest candidates by B3LYP-D4 in C-PCM water, in PySCF, 4 runs (2 to 15 atoms): 12 to 152 s each on 4 vCPUs (AMD EPYC).", "vibrations by B3LYP-D4 in C-PCM water, in PySCF, 2 runs (14 atoms): 179 to 183 s each on 16 vCPUs (AMD EPYC).", "vibrations by B3LYP-D4 in C-PCM water, in PySCF, 3 runs (2 to 15 atoms): 4 to 250 s each on 4 vCPUs (AMD EPYC).", "search by a learned potential (OrbMol-v2) plus a model of solvation, 2 runs (2 atoms): 11 to 13 s each on 4 vCPUs (AMD EPYC).", "relaxation of the lowest candidates by B3LYP-D4 in C-PCM water, in PySCF (14 atoms): 53 s on 8 vCPUs (AMD EPYC).", "def2-TZVPD single points in PySCF, in four functionals in SMD water, and in ωB97M-V also in C-PCM and a vacuum, 5 runs (2 to 15 atoms): 5 to 179 s each on 4 vCPUs (AMD EPYC)."]}